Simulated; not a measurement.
{"formula": "Sr2Zn4In3Ge", "space_group": "P-4m2", "property": "relaxed structure and formation energy", "method": {"name": "r²SCAN", "program": "dft", "known_error": "On alloys and other crystals with few anions or none in our tests, it missed measured formation enthalpies by 0.05 eV per atom and volumes by 1.5% on average. Its competing phases and elements may have used any of our builds. Put on one zero, their energies agreed within 0.13 meV per atom in nine of ten, but about one magnetic run in fifty ended in another state."}, "notes": ["A learned potential took the relaxation's first steps, and DFT finished it. No distortion of lower symmetry was looked for, except any that an order of spins or orbitals brings, so the crystal may be unstable against one.", "The hull is built from a list of measured and predicted phases of these elements, in the same method. Most of those were relaxed by a learned potential and then loosely by DFT, which in a few left the potential's cell as it was.", "The states at the Fermi level are averaged over about 0.1 eV.", "A label such as Zn1 counts that element's sites, in the structure's order.", "Our list of phases has no other structure of this formula, so none was compared."], "structure": {"cell": {"a": 4.519, "c": 11.327}, "sites": [["Sr", "2g", 0, 0.5, 0.2533], ["Zn", "1a", 0, 0, 0], ["Zn", "1b", 0.5, 0.5, 0], ["Zn", "2g", 0, 0.5, 0.6324], ["In", "1c", 0.5, 0.5, 0.5], ["In", "2g", 0, 0.5, 0.8666], ["Ge", "1d", 0, 0, 0.5]], "relaxed_in": "r²SCAN", "before_relaxation": {"source": "a calculated one from the Alexandria database", "space_group": "P-4m2", "cell": {"a": 4.584, "c": 11.392}, "sites": [["Sr", "2g", 0, 0.5, 0.2529], ["Zn", "1a", 0, 0, 0], ["Zn", "1b", 0.5, 0.5, 0], ["Zn", "2g", 0, 0.5, 0.632], ["In", "1c", 0.5, 0.5, 0.5], ["In", "2g", 0, 0.5, 0.8667], ["Ge", "1d", 0, 0, 0.5]]}}, "values": {"formation_energy_eV_per_atom": -0.342, "energy_above_hull_meV_per_atom": 79, "cohesive_energy_eV_per_atom": 2.4, "band_gap_eV": 0.0, "states_at_fermi_level_per_eV_per_atom": 0.37, "unenhanced_sommerfeld_coefficient_mJ_per_K2_per_mol_of_atoms": 0.87, "density_g_per_cm3": 6.13, "volume_Å3_per_atom": 23.13, "magnetic_order": "none", "dimensions_of_bonding": 3, "is_polar": false, "nearest_neighbours_Å": {"Zn–In": 2.65, "Zn–Ge": 2.71, "Sr–Zn": 3.45}, "neighbours": {"Sr": "8 Zn (4 at 3.45 and 4 at 3.65 Å), 6 In (4 at 3.47 and 2 at 3.59 Å) and 2 Ge at 3.59 Å", "Zn1 and Zn2": "4 In at 2.72 Å, 4 Zn at 3.20 Å and 4 Sr at 3.65 Å [distorted cuboctahedron]", "Zn3": "3 In (1 at 2.65 and 2 at 2.71 Å), 2 Ge at 2.71 Å and 4 Sr at 3.45 Å", "In1": "4 Zn at 2.71 Å, 4 Ge at 3.20 Å and 4 Sr at 3.59 Å [distorted cuboctahedron]", "In2": "5 Zn (1 at 2.65 and 4 at 2.72 Å) and 4 Sr at 3.47 Å", "Ge": "4 Zn at 2.71 Å, 4 In at 3.20 Å and 4 Sr at 3.59 Å [distorted cuboctahedron]"}, "lowest_mixture_of_other_formulas": [{"formula": "SrZnIn3", "space_group": "I4mm", "share_of_atoms": 0.5, "formation_energy_eV_per_atom": -0.421, "structure_is_from": "the Materials Project"}, {"formula": "Sr4Zn51", "space_group": "R-3", "share_of_atoms": 0.216, "formation_energy_eV_per_atom": -0.219, "structure_is_from": "the Materials Project"}, {"formula": "SrZnGe", "space_group": "P6_3/mmc", "share_of_atoms": 0.206, "formation_energy_eV_per_atom": -0.63, "structure_is_by_analogy": true}, {"formula": "SrZn2Ge2", "space_group": "I4/mmm", "share_of_atoms": 0.078, "formation_energy_eV_per_atom": -0.42, "structure_is_from": "the Materials Project"}], "energy_above_that_mixture_meV_per_atom": 79}, "notes_on_the_results": {"notes": ["The formation energy is relative to fcc Sr (ferromagnetic in r²SCAN, unlike the real metal; the moments lower that metal by about 8 meV per Sr atom), hcp Zn, tetragonal In and diamond Ge.", "No lower state came from starting with parallel spins."]}, "run_times": {"relaxation_and_ground_state": ["The learned potential PET-MAD, first guess at the structure, which DFT may not use (10 atoms): 12 s on 4 vCPUs (AMD EPYC).", "r²SCAN single point, 5 runs (10 atoms): from 12 s (128 k-points, light settings) to 19 s (384 k-points) on 4 vCPUs (AMD EPYC), summing to 83 s.", "r²SCAN relaxation, 2 runs (10 atoms): 11 s (192 k-points, 5 steps) and 21 s (384 k-points, 4 steps) on 16 vCPUs (AMD EPYC).", "r²SCAN single point with band energies (10 atoms, 196 k-points, bands at 121 k-points): 13 s on 16 vCPUs (AMD EPYC).", "Together these used 18 vCPU-minutes."]}}